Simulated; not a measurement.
{"formula": "ZrCoBi", "space_group": "F-43m", "property": "Seebeck coefficient against doping and temperature", "of": {"carriers": "holes"}, "method": {"name": "Boltzmann equation at a constant relaxation time, on r²SCAN's bands with spin–orbit coupling", "program": "The DFT code and BoltzTraP2 26.3.1"}, "notes": ["BoltzTraP2 interpolated the bands from 182 k-points that symmetry leaves distinct, and misses further points near the edges by about 1 meV.", "In an intermetallic compound of a transition metal, HSE06 can make the gap far too wide.", "Each mass is that of one parabolic band with as many holes and the same conductivity or Seebeck coefficient. Those are of the holes alone, and count the undoped crystal's own among them.", "While one sign of carrier conducts, the coefficient depends on how the relaxation time changes with energy, and not on its length. The second set of values has scattering in proportion to the density of states, which in doped crystals missed measurements by more, nearly always falling short, and sometimes had the wrong sign.", "Doping only moves the Fermi level in the static crystal's bands, which is crude at 10²¹ per cm³. Phonon drag and polarons are left out, and whether the crystal can be so doped or so heated isn't calculated."], "caution": "Some of these results are doubtful; see the notes after them.", "structure": {"cell": {"a": 6.184}, "sites": [["Zr", "4a", 0, 0, 0], ["Co", "4c", 0.25, 0.25, 0.25], ["Bi", "4b", 0.5, 0.5, 0.5]], "relaxed_in": "r²SCAN", "starting_structure": "a calculated one from the Materials Project"}, "values": {"net_doping_per_cm3": [1e+18, 1e+19, 1e+20, 1e+21], "seebeck_coefficient_microvolt_per_K": {"300 K": [674, 476, 285, 135], "600 K": [799, 601, 405, 222], "900 K": [317, 643, 464, 271]}, "seebeck_coefficient_with_scattering_by_density_of_states_microvolt_per_K": {"300 K": [593, 395, 205, 62], "600 K": [703, 505, 309, 135], "900 K": [18, 541, 377, 190]}, "conductivity_over_relaxation_time_1e18_per_ohm_m_s": {"300 K": [0.022, 0.22, 2.2, 21], "600 K": [0.02, 0.2, 2.0, 19], "900 K": [0.04, 0.18, 1.8, 17]}, "undoped_seebeck_coefficient_microvolt_per_K": {"600 K": 32, "900 K": -37}, "undoped_seebeck_coefficient_with_scattering_by_density_of_states_microvolt_per_K": {"600 K": -208, "900 K": -306}, "undoped_conductivity_over_relaxation_time_1e18_per_ohm_m_s": {"600 K": 0.00055, "900 K": 0.037}, "undoped_carriers_of_each_sign_per_cm3": {"600 K": 1.4e+16, "900 K": 9.6e+17}, "fermi_level_below_the_valence_band_top_eV": {"300 K": [-0.13, -0.07, -0.01, 0.08], "600 K": [-0.33, -0.21, -0.09, 0.04], "900 K": [-0.53, -0.39, -0.21, -0.02]}, "conductivity_mass_in_electron_masses": {"300 K": [1.3, 1.3, 1.3, 1.4], "600 K": [1.4, 1.4, 1.4, 1.5], "900 K": [1.6, 1.6, 1.6, 1.6]}, "seebeck_mass_in_electron_masses": {"300 K": [4.0, 4.1, 4.2, 5.3], "600 K": [5.3, 5.4, 5.4, 5.8], "900 K": [5.7, 5.7, 5.7, 5.8]}, "highest_power_factor_over_relaxation_time_1e10_W_per_m_K2_s": {"300 K": 38, "600 K": 95, "900 K": 130}, "doping_at_that_power_factor_per_cm3": {"300 K": 1e+21, "600 K": 1e+21, "900 K": 1e+21}, "seebeck_coefficient_at_that_power_factor_microvolt_per_K": {"300 K": 135, "600 K": 222, "900 K": 271}, "gap_of_these_bands_eV": 1.1}, "ground_state": {"method": "r²SCAN", "program": "dft", "energy_above_hull_meV_per_atom": 0, "magnetic_order": "none"}, "notes_on_the_results": {"notes": ["The undoped crystal's own electrons and holes change the coefficient by 10 μV/K or more up to 10¹⁹ per cm³ at 900 K, and the second set's often at heavier doping and lower temperature too. Those values hang on the gap, and on giving electrons and holes the same relaxation time. HSE06 gives these bands a gap of 1.24 eV.", "The bands have a gap of 1.10 eV, against a gap of 1.14 eV without spin–orbit coupling.", "Within 0.3 eV of their top, the valence bands have maxima at L (4 valleys), at Γ (one valley, shared by 2 bands, 0.06 eV lower), at L (4 valleys, 0.09 eV lower), at Γ (one valley, 0.24 eV lower) and further off at other points. Valleys with a barrier of under 15 meV between them count as one.", "The undoped values hang on the gap, and the coefficient above all on the assumption that electrons and holes have the same relaxation time. At 600 K the two sets disagree even in its sign, so the bands alone don't settle it. At 600 K they hold only for a perfect crystal, since a real one's defects can outnumber so few carriers. At 600 K the coefficient can be tens of μV/K off, since the sums count no state over 18 kT from the Fermi level. At 300 K the gap is too wide for the sums to give them.", "The highest power factor is sought among the dopings of 10¹⁷ to 10²¹ per cm³ that give the coefficient the carriers' own sign, and leave the Fermi level within 0.5 eV of the gap. At 300, 600 and 900 K it is still rising at one of those limits.", "The remaining notes are on the crystal's structure and ground state.", "Spin–orbit coupling narrows the gap in r²SCAN little, if at all. In our tests on such compounds of Pb, Bi or Po, that gap was typically 20 to 30% narrower than HSE06's, which may itself be too wide."], "on_the_method": {"known_error": "In our only tests with gaps over 1 eV in r²SCAN, on three oxides and TiCoSb, whose gaps reach 2.2 eV, it fell short of all 14 measured coefficients, typically by a third."}}, "run_times": {"this_property": ["r²SCAN+SOC single point with band energies, 3 runs (3 atoms, 6×6×6 k-mesh): from 13 s (bands at 35 k-points) to 30 s (bands at 149 k-points) on 4 vCPUs (AMD EPYC), summing to 56 s.", "BoltzTraP2, band interpolation and Boltzmann transport (3 atoms, 16 bands, 182 irreducible k-points): 21 s on 4 vCPUs (AMD EPYC).", "BoltzTraP2, band interpolation and search for valleys (3 atoms, 16 bands, 182 irreducible k-points): 8 s on 4 vCPUs (AMD EPYC).", "Together these used 5.7 vCPU-minutes."]}}